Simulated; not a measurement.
{"formula": "Nd2CoPtO6", "space_group": "P2_1/c", "property": "Bader charges", "method": {"name": "r²SCAN+U (U = 2.3 eV on Co), with Bader's analysis of the density", "program": "our DFT code", "known_error": "In our tests on ten compounds of lanthanides with 4f in the core, our DFT code's charge on the lanthanide was 0.03 to 0.08 e higher than VASP's, and no other element's differed by more."}, "notes": ["A Bader charge is not an oxidation state: in a salt it's usually smaller, and in an alloy it also counts how the atoms share the space.", "Our own script averages the atoms' charges, and gives any maximum of the density on a bond between two like atoms of a non-metal or metalloid to those atoms.", "The values leave out spin–orbit coupling.", "The remaining notes are on the crystal's structure and ground state.", "Nd is calculated as trivalent, with its 4f electrons held in the core, so their moment and levels are left out. Its PAW file is pslibrary's, regenerated with an added f projector that was set by agreement with VASP.", "VASP's runs for spin–orbit coupling didn't start from the ground state's filling of the orbitals, and with a U they may have ended in others.", "In our tests on oxides, the gap in r²SCAN with a U missed measured ones by 0.5 eV on average, and was about as often too wide as too narrow.", "The ground state's values with spin–orbit coupling are our DFT code's without it, plus the changes that VASP finds in r²SCAN+U, since our DFT code can't add it with our PAW files that hold 4f electrons in the core.", "r²SCAN+U can choose the wrong magnetic order, or give one to a crystal that really has none."], "values": {"mean_charges_e": {"Nd": 2.22, "Co": 1.41, "Pt": 1.5, "O": -1.23}, "mean_basin_volumes_Å3": {"Nd": 15.7, "Co": 8.7, "Pt": 12.2, "O": 11.8}}, "structure": {"cell": {"a": 5.44, "b": 5.801, "c": 9.505, "beta": 124.87}, "sites": [["Nd", "4e", 0.2695, 0.067, 0.7501], ["Co", "2a", 0, 0, 0], ["Pt", "2d", 0.5, 0, 0.5], ["O", "4e", 0.151, 0.0314, 0.2511], ["O", "4e", 0.2469, 0.6953, 0.0498], ["O", "4e", 0.363, 0.2047, 0.0524]], "relaxed_in": "r²SCAN+U (U = 2.3 eV on Co)", "starting_structure": "a calculated one from the Open Quantum Materials Database"}, "ground_state": {"method": "r²SCAN+U", "program": "our DFT code", "energy_above_hull_meV_per_atom": 0, "magnetic_order_without_4f_moments": "antiferromagnetic"}, "run_times": {"this_property": ["Our DFT code, r²SCAN+U single point with Bader charges (40 atoms, 80 k-points, spin-polarised): 97 s on 16 vCPUs (AMD EPYC)."]}}